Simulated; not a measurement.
{"formula": "Cs2ThS3", "space_group": "C2/m", "property": "refractive index and optical absorption", "method": {"name": "r²SCAN+rVV10 by independent particles, moved to HSE06's gap, without excitons, local fields, phonons or spin–orbit coupling", "program": "dft", "known_error": "In our tests on 54 crystals with direct gaps over 1.2 eV, it missed the refractive index measured below the gap by 3% on average, while Abbe numbers were about a quarter too high, and absorption near the edge was often only half the measured."}, "notes": ["The onsets share the error of HSE06's gap. In our tests on 150 semiconductors to which it gave 1 to 4 eV, HSE06 missed the measured gap by 0.3 eV on average, and was up to about 1 eV too narrow in ionic ones.", "Coordinates of k are in the reciprocal axes of the conventional cell.", "The remaining notes are on the crystal's structure and ground state.", "The gap in r²SCAN+rVV10 is typically 20 to 30% too narrow, by our tests."], "caution": "The crystal's structure or ground state is in some doubt; see the notes after the results.", "values": {"refractive_index_at_long_wavelengths": 2.09, "electronic_permittivity": 4.37, "refractive_index_at_589_nm": 2.18, "refractive_index_at_589_nm_by_polarisation": {"perpendicular to the ab plane": 2.15, "along b": 2.19, "along a": 2.2}, "birefringence_at_long_wavelengths": 0.038, "birefringence_at_589_nm": 0.048, "abbe_number": 17, "onset_of_direct_absorption_at_1_per_μm_eV": 3.91, "onset_above_band_gap_eV": 0.28, "onset_of_direct_absorption_at_10_per_μm_eV": 4.11, "direct_absorption_at_589_nm_per_μm": 0, "efficiency_of_an_ideal_solar_cell_0.5_μm_thick_by_direct_absorption_percent": 0.1}, "structure": {"cell": {"a": 7.647, "b": 13.172, "c": 8.45, "beta": 107.68}, "sites": [["Cs", "2a", 0, 0, 0], ["Cs", "2d", 0, 0.5, 0.5], ["Cs", "4g", 0, 0.3517, 0], ["Th", "4h", 0, 0.1679, 0.5], ["S", "4i", 0.1741, 0, 0.6895], ["S", "8j", 0.2355, 0.1967, 0.3026]], "relaxed_in": "r²SCAN+rVV10", "starting_structure": "a guess, made by putting other elements into another crystal's structure, and relaxing or resizing it with learned potentials"}, "ground_state": {"method": "r²SCAN+rVV10", "program": "dft", "energy_above_hull_meV_per_atom": 0, "magnetic_order": "none"}, "notes_on_the_results": {"notes": ["Every transition is moved up by 0.66 eV, which makes the least direct gap 3.87 eV, as in HSE06. The band gap in HSE06 is 3.63 eV, and without phonons nothing is absorbed between the two.", "The transition across r²SCAN+rVV10's least direct gap, at the zone-boundary point k = (0.5, 0.5, −0.5), is weak: its Kane energy 2|p|²/m is 0.35 eV, as a mean over polarisations. The first transition at that point whose mean Kane energy is 1 eV or more lies 0.90 eV higher.", "Some polarisation reaches 1 per μm at 3.87 eV, and at 3.98 eV all of them do, a spread of 0.10 eV. The first polarisation lies along b and the last perpendicular to the ab plane, 90° apart.", "Up to 11 eV, the mean ε₂, smoothed by 0.1 eV, has peaks of 6.3 at 5.0 eV, 4.8 at 5.9 eV and 5.2 at 8.0 eV.", "The remaining notes are on the crystal's structure and ground state.", "Learned potentials relaxed some other structures of this formula and put them higher, and DFT didn't calculate them, so one may still be lower."]}, "run_times": {"this_property": ["HSE06 single point with band energies (12 atoms, 18 k-points, bands at 4 k-points): 16 s on 16 vCPUs (Intel Xeon).", "r²SCAN+rVV10 single point with independent-particle optics (12 atoms, 45 k-points, 142 bands, k·p interpolation between the k-points): 42 s on 4 vCPUs (AMD EPYC).", "r²SCAN+rVV10 single point with independent-particle optics (12 atoms, 45 k-points, 1 k-point for the optics, 53 empty bands): 21 s on 4 vCPUs (AMD EPYC).", "Together these used 8.5 vCPU-minutes."]}}